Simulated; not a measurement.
{"formula": "V2MoRh9", "space_group": "R3m", "property": "relaxed structure and formation energy", "method": {"name": "r²SCAN", "program": "dft", "known_error": "On alloys and other crystals with few anions or none in our tests, it missed measured formation enthalpies by 0.05 eV per atom and volumes by 1.5% on average. Its competing phases and elements may have used any of our builds. Put on one zero, their energies agreed within 0.13 meV per atom in nine of ten, but about one magnetic run in fifty ended in another state."}, "notes": ["A learned potential took the relaxation's first steps, and DFT finished it. No distortion of lower symmetry was looked for, except any that an order of spins or orbitals brings, so the crystal may be unstable against one.", "The hull is built from a list of measured and predicted phases of these elements, in the same method. Most of those were relaxed by a learned potential and then loosely by DFT, which in a few left the potential's cell as it was.", "In our tests the cohesive energies of 22 transition metals missed by 0.4 eV per atom on average, and a compound carries its elements' errors in proportion.", "The states at the Fermi level are averaged over about 0.1 eV.", "A label such as V1 counts that element's sites, in the structure's order.", "The formation energy is relative to bcc V, bcc Mo and fcc Rh.", "Our list of phases has no other structure of this formula, so none was compared."], "values": {"formation_energy_eV_per_atom": -0.364, "energy_above_hull_meV_per_atom": 6, "cohesive_energy_eV_per_atom": 5.69, "band_gap_eV": 0.0, "states_at_fermi_level_per_eV_per_atom": 0.6, "unenhanced_sommerfeld_coefficient_mJ_per_K2_per_mol_of_atoms": 1.42, "density_g_per_cm3": 11.4, "volume_Å3_per_atom": 13.64, "magnetic_order": "none", "dimensions_of_bonding": 3, "is_polar": true, "nearest_neighbours_Å": {"V–Rh": 2.59, "Mo–Rh": 2.64, "Rh–Rh": 2.65}, "neighbours": {"V1": "12 Rh (3 at 2.59, 6 at 2.70 and 3 at 2.73 Å) [anticuboctahedron]", "V2": "12 Rh (6 at 2.66 and 6 at 2.70 Å) [cuboctahedron]", "Mo": "12 Rh (3 at 2.64, 6 at 2.70 and 3 at 2.72 Å) [anticuboctahedron]", "Rh1": "1 Mo at 2.64 Å, 8 Rh at 2.65 to 2.70 Å and 3 V (1 at 2.66 and 2 at 2.70 Å) [anticuboctahedron]", "Rh2": "8 Rh at 2.65 to 2.70 Å, 3 V (2 at 2.70 and 1 at 2.73 Å) and 1 Mo at 2.72 Å [cuboctahedron]", "Rh3": "2 V at 2.59 and 2.66 Å, 8 Rh (4 at 2.67, 2 at 2.69 and 2 at 2.70 Å) and 2 Mo at 2.70 Å [anticuboctahedron]"}, "shortest_distances_of_other_pairs_Å": {"V–Mo": 3.72, "V–V": 3.85}, "lowest_mixture_of_other_formulas": [{"formula": "VRh3", "space_group": "P6_3/mmc", "share_of_atoms": 0.667, "formation_energy_eV_per_atom": -0.424, "structure_is_from": "the Materials Project"}, {"formula": "MoRh3", "space_group": "P6_3/mmc", "share_of_atoms": 0.333, "formation_energy_eV_per_atom": -0.262, "structure_is_from": "the Materials Project"}], "energy_above_that_mixture_meV_per_atom": 6}, "structure": {"cell": {"a": 5.393, "c": 19.494}, "sites": [["V", "3a", 0, 0, 0], ["V", "3a", 0, 0, 0.2176], ["Mo", "3a", 0, 0, 0.4374], ["Rh", "9b", 0.1668, 0.8332, 0.3283], ["Rh", "9b", 0.1672, 0.8328, 0.5514], ["Rh", "9b", 0.1669, 0.8331, 0.7732]], "relaxed_in": "r²SCAN", "before_relaxation": {"source": "a calculated one, made by putting other elements into a structure from the Materials Project or the Crystallography Open Database and relaxing it with the learned potential PET-OMat", "space_group": "R3m", "cell": {"a": 5.434, "c": 19.612}, "sites": [["V", "3a", 0, 0, 0], ["V", "3a", 0, 0, 0.2184], ["Mo", "3a", 0, 0, 0.4377], ["Rh", "9b", 0.1667, 0.8333, 0.3288], ["Rh", "9b", 0.1672, 0.8328, 0.5518], ["Rh", "9b", 0.1668, 0.8332, 0.7737]]}}, "notes_on_the_results": {"notes": ["The VRh₃ in the mixture lies 9 meV per atom below a measured form, which is in space group Pm-3m (COD 1523066).", "No lower state came from starting with parallel spins."]}, "run_times": {"relaxation_and_ground_state": ["r²SCAN single point, 5 runs (12 atoms): from 14 s (245 k-points, light settings) to 34 s (675 k-points) on 4 vCPUs (AMD EPYC), summing to 2.2 min.", "r²SCAN relaxation (12 atoms, 245 k-points, 5 steps): 9 s on 16 vCPUs (AMD EPYC).", "r²SCAN single point with band energies (12 atoms, 320 k-points, bands at 165 k-points): 19 s on 16 vCPUs (AMD EPYC).", "Together these used 16 vCPU-minutes."]}}